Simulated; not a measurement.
{"material": "amorphous Hf₀.₅Sc₀.₅O₁.₅N₀.₁₇ on 4H-SiC", "family": "amorphous insulators on GaN and silicon carbide", "design": {"channel": "4H-SiC", "host": "Sc", "guest": "Hf", "share": 0.5, "nitrogen": 0.1}, "what": "one cell of amorphous Hf₀.₅Sc₀.₅O₁.₅N₀.₁₇", "formula": "Hf19Sc19N7O56", "method": "Quenched from the melt with the learned potential PET-MAD, which also gave the vibrations, and relaxed with its cell in r²SCAN (our DFT code). The gap with vibrations is from one snapshot, so its difference from the gap at rest is noisy. A gap is at Γ. It passes over one filled level for every 20 anions, and up to as many empty ones that are spread over fewer than ten atoms. The optical permittivity is from r²SCAN in VASP.", "check_against_measurements": {"summary": "Barriers for holes were compared with 18 photoemission values from three groups, mostly of simple oxides on GaN. A change of insulator within one group's values was 0.63 eV off, against 1.03 eV for predicting no change, but among the metal oxides alone it was hardly better than predicting no change. Barriers for electrons failed the same check (1.6 eV off, no better than no change), and oxynitrides, the interface's own dipole and the other properties are unchecked.", "properties": {"barrier for holes": {"bar": "missed, with an error in a change of 0.63 eV, where 0.5 was allowed and predicting no change gives 1.03", "least_change_taken_as_resolved": "0.65 eV"}}, "failed": {"barrier for electrons": "an error in a change of 1.63 eV, against a bar of 0.50 and 1.60 for predicting no change"}}, "known_limit": "Against 12 measured cases on GaN and SiC, ten of this method's conduction edges were within about 0.8 eV, as often high as low. MgO's was about 3 eV too low, and that of an oxide of Al and Ti 1.5 eV too high. So a change in the barrier for electrons between insulators was no better than predicting none.", "caveats": ["By our own rule, a cell is partly crystallised if its cations' strongest Bragg peak is over half a perfect crystal's. Glassy ones have 0.15 to 0.4 of it, and some lie between.", "The hybrid's gaps of these glasses can miss those of real films by about 2 eV either way. Silica's is 9.9 eV against a measured 8.9 (Afanas'ev and Stesmans, 2000), and MgO's barriers on GaN are 2.3 eV for holes and 0.1 for electrons, against a measured 1.2 and 2.8 (Supardan and colleagues, 2019)."], "quench_ps": 13.8, "partly_crystallised": false, "density_g_cm3": 6.362, "optical_permittivity_zz": 4.194, "gap_ev": {"r2scan": 3.693, "hse06": 4.682, "dielectric_dependent_pbe0": 5.332, "dielectric_dependent_pbe0_with_vibrations": 4.775}, "cations": {"Hf": {"anions_around": 5.789, "median_bond_angstrom": 2.073}, "Sc": {"anions_around": 5.895, "median_bond_angstrom": 2.131}}, "largest_force_left_ev_angstrom": 0.019, "structure_from_learned_potential": {"lattice_angstrom": [[11.097, 0.0, 0.0], [0.0, 11.097, 0.0], [0.0, 0.0, 11.097]], "sites_fractional": [["Hf", 0.9638, 0.8737, 0.5325], ["Hf", 0.6898, 0.6372, 0.6177], ["O", 0.3858, 0.268, 0.4878], ["Sc", 0.7745, 0.6938, 0.3545], ["Sc", 0.983, 0.2537, 0.1871], ["O", 0.5118, 0.9899, 0.4496], ["O", 0.1115, 0.2943, 0.3903], ["Sc", 0.4629, 0.4265, 0.412], ["O", 0.7701, 0.5518, 0.4751], ["O", 0.4038, 0.7139, 0.1063], ["Hf", 0.5487, 0.9752, 0.2678], ["N", 0.2753, 0.4848, 0.4324], ["O", 0.0463, 0.8728, 0.6865], ["Sc", 0.1616, 0.1538, 0.9942], ["Sc", 0.3937, 0.8495, 0.669], ["Hf", 0.2046, 0.725, 0.1428], ["Sc", 0.7464, 0.4569, 0.1001], ["O", 0.3652, 0.9508, 0.2326], ["O", 0.2498, 0.8758, 0.7611], ["O", 0.6198, 0.7818, 0.3027], ["Hf", 0.7481, 0.1248, 0.7122], ["O", 0.3139, 0.8331, 0.4994], ["O", 0.0412, 0.6895, 0.0761], ["O", 0.8456, 0.6186, 0.7147], ["O", 0.2257, 0.5416, 0.1134], ["Sc", 0.0449, 0.275, 0.7634], ["O", 0.9119, 0.1578, 0.7921], ["N", 0.8623, 0.0247, 0.5666], ["Hf", 0.6982, 0.9643, 0.5006], ["O", 0.3677, 0.5466, 0.8873], ["Sc", 0.3971, 0.0968, 0.8323], ["Sc", 0.865, 0.7399, 0.0247], ["N", 0.0868, 0.9789, 0.4439], ["Sc", 0.9127, 0.0183, 0.9335], ["Sc", 0.285, 0.3846, 0.8398], ["O", 0.7011, 0.3681, 0.9466], ["O", 0.5589, 0.7416, 0.7071], ["O", 0.9363, 0.4081, 0.716], ["N", 0.4258, 0.3251, 0.9731], ["Sc", 0.9876, 0.1534, 0.4679], ["Sc", 0.4522, 0.5688, 0.7192], ["O", 0.5481, 0.1699, 0.7674], ["O", 0.739, 0.017, 0.8678], ["O", 0.7196, 0.0193, 0.3239], ["Hf", 0.1062, 0.8165, 0.8561], ["O", 0.5371, 0.1502, 0.2196], ["O", 0.6283, 0.5171, 0.7671], ["O", 0.6202, 0.344, 0.3847], ["O", 0.6877, 0.7491, 0.9635], ["O", 0.563, 0.9014, 0.1001], ["Hf", 0.5639, 0.3396, 0.8307], ["O", 0.3217, 0.6669, 0.6537], ["Hf", 0.96, 0.9465, 0.2452], ["Sc", 0.1643, 0.0257, 0.6965], ["O", 0.2313, 0.8248, 0.9949], ["O", 0.7189, 0.3136, 0.7086], ["Hf", 0.3938, 0.9025, 0.0332], ["O", 0.1264, 0.8962, 0.2026], ["N", 0.4632, 0.9213, 0.8654], ["Hf", 0.6309, 0.8722, 0.8355], ["O", 0.7572, 0.7887, 0.5293], ["O", 0.803, 0.306, 0.1834], ["O", 0.4196, 0.3844, 0.7198], ["O", 0.6327, 0.9653, 0.6712], ["O", 0.0964, 0.0084, 0.8807], ["O", 0.2318, 0.195, 0.8185], ["O", 0.8704, 0.9106, 0.0988], ["Hf", 0.2201, 0.3327, 0.5269], ["Sc", 0.7958, 0.4618, 0.82], ["Hf", 0.6047, 0.714, 0.1297], ["Sc", 0.7313, 0.3687, 0.5234], ["O", 0.109, 0.3653, 0.9214], ["O", 0.6612, 0.1566, 0.5408], ["O", 0.1073, 0.191, 0.6103], ["O", 0.9117, 0.813, 0.3551], ["N", 0.2085, 0.2404, 0.155], ["O", 0.0888, 0.6261, 0.8422], ["O", 0.9887, 0.1423, 0.0486], ["O", 0.2207, 0.7285, 0.3235], ["O", 0.353, 0.0469, 0.6568], ["Hf", 0.2402, 0.6547, 0.4952], ["Hf", 0.4121, 0.5085, 0.0609], ["Hf", 0.0542, 0.5111, 0.018], ["Sc", 0.4834, 0.1333, 0.5621], ["O", 0.1638, 0.4269, 0.6786], ["O", 0.8775, 0.5321, 0.9762], ["O", 0.3933, 0.3944, 0.2234], ["O", 0.929, 0.835, 0.8884], ["N", 0.5796, 0.5344, 0.1104], ["O", 0.028, 0.4314, 0.1741], ["Hf", 0.023, 0.5643, 0.69], ["Hf", 0.2369, 0.9116, 0.3577], ["O", 0.5395, 0.5402, 0.5438], ["Hf", 0.3919, 0.2294, 0.1312], ["O", 0.3415, 0.0788, 0.0138], ["Sc", 0.2015, 0.3994, 0.2547], ["Sc", 0.7252, 0.2102, 0.3123], ["O", 0.9361, 0.1173, 0.2928], ["O", 0.7812, 0.6503, 0.1764], ["O", 0.8504, 0.2736, 0.445], ["O", 0.0665, 0.6621, 0.544]]}, "structure_after_r2scan": {"lattice_angstrom": [[11.184, 0.062, -0.123], [0.062, 10.904, -0.04], [-0.123, -0.04, 11.217]], "sites_fractional": [["Hf", 0.9672, 0.8697, 0.5336], ["Hf", 0.6872, 0.6361, 0.6148], ["O", 0.3786, 0.2643, 0.4868], ["Sc", 0.7715, 0.6881, 0.355], ["Sc", 0.9822, 0.2554, 0.1952], ["O", 0.5098, 0.9907, 0.4524], ["O", 0.1061, 0.2911, 0.3824], ["Sc", 0.4571, 0.4221, 0.4115], ["O", 0.7638, 0.5468, 0.4753], ["O", 0.4063, 0.7113, 0.1055], ["Hf", 0.5455, 0.9703, 0.272], ["N", 0.27, 0.4838, 0.4295], ["O", 0.0495, 0.8763, 0.6886], ["Sc", 0.1611, 0.1623, 0.9948], ["Sc", 0.3916, 0.8496, 0.6704], ["Hf", 0.2073, 0.7277, 0.1429], ["Sc", 0.7527, 0.4588, 0.0957], ["O", 0.363, 0.9491, 0.233], ["O", 0.252, 0.875, 0.7667], ["O", 0.6172, 0.7777, 0.2996], ["Hf", 0.7504, 0.1256, 0.7178], ["O", 0.307, 0.8392, 0.5031], ["O", 0.045, 0.6925, 0.0726], ["O", 0.8434, 0.6203, 0.7113], ["O", 0.2266, 0.5419, 0.109], ["Sc", 0.0467, 0.2741, 0.7603], ["O", 0.9146, 0.1591, 0.7945], ["N", 0.8632, 0.0236, 0.5672], ["Hf", 0.6984, 0.9667, 0.504], ["O", 0.3689, 0.5479, 0.8848], ["Sc", 0.4027, 0.1035, 0.8372], ["Sc", 0.8673, 0.7418, 0.0242], ["N", 0.0787, 0.9733, 0.4367], ["Sc", 0.9151, 0.0228, 0.9389], ["Sc", 0.2864, 0.3865, 0.8346], ["O", 0.7112, 0.3634, 0.9444], ["O", 0.5566, 0.7423, 0.7042], ["O", 0.9377, 0.4088, 0.7177], ["N", 0.4269, 0.3215, 0.9694], ["Sc", 0.9803, 0.151, 0.468], ["Sc", 0.4535, 0.5675, 0.7179], ["O", 0.5542, 0.1704, 0.7732], ["O", 0.7418, 0.0194, 0.8716], ["O", 0.7147, 0.0174, 0.3293], ["Hf", 0.1066, 0.8194, 0.8587], ["O", 0.539, 0.1477, 0.2185], ["O", 0.6278, 0.5195, 0.7721], ["O", 0.612, 0.337, 0.3827], ["O", 0.6902, 0.7519, 0.9638], ["O", 0.5608, 0.9027, 0.1035], ["Hf", 0.5672, 0.3422, 0.8362], ["O", 0.3224, 0.6653, 0.6486], ["Hf", 0.9598, 0.9411, 0.2526], ["Sc", 0.1703, 0.0294, 0.7063], ["O", 0.2325, 0.8258, 0.9962], ["O", 0.7209, 0.316, 0.7106], ["Hf", 0.3953, 0.9022, 0.0302], ["O", 0.1245, 0.8962, 0.2044], ["N", 0.4675, 0.9227, 0.8672], ["Hf", 0.6334, 0.874, 0.8343], ["O", 0.7488, 0.7859, 0.5258], ["O", 0.8044, 0.3099, 0.1865], ["O", 0.4209, 0.3812, 0.7208], ["O", 0.6377, 0.9656, 0.6732], ["O", 0.0968, 0.0111, 0.8859], ["O", 0.2318, 0.1922, 0.8156], ["O", 0.8743, 0.9123, 0.1011], ["Hf", 0.2134, 0.3309, 0.5205], ["Sc", 0.7973, 0.4622, 0.8184], ["Hf", 0.6082, 0.7138, 0.1253], ["Sc", 0.7201, 0.3605, 0.5243], ["O", 0.1142, 0.3628, 0.9191], ["O", 0.6581, 0.1601, 0.5491], ["O", 0.1048, 0.1888, 0.6069], ["O", 0.9078, 0.8059, 0.3581], ["N", 0.2164, 0.241, 0.1555], ["O", 0.0891, 0.6251, 0.8398], ["O", 0.9923, 0.1511, 0.0515], ["O", 0.2258, 0.7291, 0.3234], ["O", 0.3565, 0.0479, 0.6629], ["Hf", 0.2349, 0.6573, 0.494], ["Hf", 0.4135, 0.511, 0.0585], ["Hf", 0.0569, 0.5114, 0.0151], ["Sc", 0.4822, 0.1336, 0.5667], ["O", 0.1618, 0.4274, 0.6731], ["O", 0.8806, 0.5348, 0.9739], ["O", 0.396, 0.3989, 0.2204], ["O", 0.9304, 0.837, 0.8897], ["N", 0.5836, 0.5323, 0.0977], ["O", 0.0306, 0.4327, 0.1691], ["Hf", 0.0213, 0.5657, 0.6885], ["Hf", 0.2362, 0.9157, 0.3574], ["O", 0.5394, 0.5304, 0.5464], ["Hf", 0.3968, 0.2295, 0.1301], ["O", 0.343, 0.0801, 0.0135], ["Sc", 0.2035, 0.4022, 0.2502], ["Sc", 0.7222, 0.2093, 0.3054], ["O", 0.9271, 0.1152, 0.2923], ["O", 0.7812, 0.6492, 0.1747], ["O", 0.8429, 0.2717, 0.4448], ["O", 0.0629, 0.6656, 0.5436]]}, "run_times": ["r²SCAN and HSE06 on the channel's crystal in our DFT code (8 atoms): 8 s on 16 vCPUs (Intel Xeon).", "melt, quench and vibrations of the glass with PET-MAD, 6 runs (101 atoms): 1,598 to 2,360 s each on 4 vCPUs (AMD EPYC).", "r²SCAN relaxation of the glass in our DFT code, 6 runs (101 atoms): 128 to 354 s each on 16 vCPUs (AMD EPYC, Intel Xeon).", "levels of the glass in our DFT code, once with HSE06 and twice with dielectric-dependent PBE0, 6 runs (101 atoms): 364 to 923 s each on 16 vCPUs (AMD EPYC, Intel Xeon).", "melt and quench of the insulator on the channel with PET-MAD, 10 runs (275 atoms): 713 to 1,452 s each on 16 vCPUs (AMD EPYC, Intel Xeon).", "r²SCAN relaxation of the stack in our DFT code, 10 runs (371 atoms): 245 to 715 s each on 16 vCPUs (Intel Xeon)."]}